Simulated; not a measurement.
{"formula": "La11Ni4Zn9", "space_group": "Cmmm", "property": "orbital make-up of the electronic states", "method": {"name": "r²SCAN, with Löwdin's projections of the states", "program": "our DFT code", "known_error": "In our tests on 61 crystals, our DFT code and VASP agreed within 0.05 eV on a centre and 1 point on a share nine times in ten, but another choice of orbitals often changes a share by 10 to 60% of itself, and typically moves a centre by 0.1 eV, or by 0.3 for an early metal's d and 0.7 for a metal's p."}, "notes": ["Our DFT code projects the states on free atoms' orbitals, made orthogonal by Löwdin's method, and our own script averages over energy, so counts and shares are approximate.", "A shell's centre is the mean energy of the middle 80% of its filled states, over all its element's atoms, and its marks are the means around their 10% and 90% points. Its count includes its share of the bonds, so a formally empty shell has one too.", "In our tests against measurement (in arXiv:1505.05245 and arXiv:2007.11150), r²SCAN put the d states of Zn and Cd 1.6 to 3.2 eV too high.", "Energies are from the Fermi level, and states are counted down to −12 eV, or −17 for La 5d and Zn 3d. A shell may have gaps between its marks, so its centre is a mean and needn't be a level. Weight in a distant band can pull a mark far out, and the centre too.", "Densities of states are of both spins, and are converged to about 5%, except beside narrow peaks and in dips. Those at the Fermi level are averaged over about 0.1 eV, so beside a steep edge they take in its tail.", "The rest of the states lies in shells that aren't named, such as most elements' outer s, or in no orbital, as between the atoms. Most metals' empty p shells aren't projected on, so their neighbours' counts and shares take in part of that weight.", "The d shell of La is wide enough to take in part of the neighbours' states, so its weight in the filled states and at the Fermi level can be too high.", "The f shell of La is empty in the free atom, so its count is mixed in from other states, and its weight in the filled states and at the Fermi level depends much on the projection."], "caution": "The crystal's structure or ground state is in some doubt; see the notes after the results.", "structure": {"cell": {"a": 14.313, "b": 21.541, "c": 3.735}, "sites": [["La", "2a", 0, 0, 0], ["La", "4g", 0.3068, 0, 0], ["La", "4i", 0, 0.1686, 0], ["La", "4i", 0, 0.3752, 0], ["La", "8p", 0.2405, 0.1715, 0], ["Ni", "8q", 0.1554, 0.3954, 0.5], ["Zn", "2c", 0.5, 0, 0.5], ["Zn", "8q", 0.098, 0.2708, 0.5], ["Zn", "8q", 0.1503, 0.068, 0.5]], "relaxed_in": "r²SCAN", "starting_structure": "a calculated one from the Alexandria database"}, "values": {"filled_shells": {"La 5d": {"electrons_per_atom": 2.6, "centre_eV": -1.75, "lower_mark_eV": -4.4, "upper_mark_eV": -0.3}, "La 4f": {"electrons_per_atom": 0.2, "centre_eV": -1.19, "lower_mark_eV": -3.3, "upper_mark_eV": -0.2}, "Ni 3d": {"electrons_per_atom": 8.9, "centre_eV": -1.96, "lower_mark_eV": -2.4, "upper_mark_eV": -1.4}, "Zn 3d": {"electrons_per_atom": 9.9, "centre_eV": -7.13, "lower_mark_eV": -7.3, "upper_mark_eV": -7.0}}, "states_at_the_fermi_level_per_eV_per_atom": 0.73, "mean_states_per_eV_per_atom_in_ranges_from_the_fermi_level": {"−1.5 to 0 eV": 0.69, "−0.3 to 0 eV": 0.73, "0 to 0.3 eV": 0.82, "0 to 1.5 eV": 0.83}, "shares_at_the_fermi_level_percent": {"La 5d": 63, "La 4f": 7, "Ni 3d": 6, "Zn 3d": 1, "the rest": 23}, "states_at_the_fermi_level_per_eV_per_atom_of_its_element": {"La 5d": 1.01, "La 4f": 0.12, "Ni 3d": 0.25, "Zn 3d": 0.011}}, "ground_state": {"method": "r²SCAN", "program": "our DFT code", "energy_above_hull_meV_per_atom": 0, "magnetic_order": "ferromagnetic", "kind_of_order_is_decided_in_this_method": false}, "notes_on_the_results": {"notes": ["Within 1.5 eV of the Fermi level the density of states, per eV and atom and averaged over about 0.1 eV, is highest (1.09) at the upper end of that range. Within 1.5 eV of the Fermi level it is lowest (0.34) at −1.40 eV.", "The remaining notes are on the crystal's structure and ground state.", "The magnetic order is undecided, since the lowest states are too close to rank with confidence. DFT often gives a metal weak moments that the real one lacks, so this one's may not be real."]}, "run_times": {"this_property": ["Our DFT code, r²SCAN single point with density of states (24 atoms, 90 k-points, 648-point k-mesh for the density of states, spin-polarised): 10 min on 16 vCPUs (AMD EPYC)."]}}